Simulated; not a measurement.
{"formula": "CoPt5", "space_group": "Cmmm", "property": "magnetocrystalline anisotropy and orbital moments", "method": {"name": "r²SCAN with spin–orbit coupling, in the projected form, by second variation, summed by tetrahedra", "program": "dft", "known_error": "On 20 ferromagnetic metals in our tests, given their measured structures and orders, it had the measured easy direction for 16 and the anisotropy constant within a factor of two for 10, but another order can reverse its sign. r²SCAN has no unique form for spins that can tilt. On 60 random magnets with small cells, in the DFT code but with smearing, older PAW data and coarser k-meshes, the spin–orbit part in its multicollinear form, which we trust less, differed from the projected form's by a median of 21%, and had the other sign for 6. In the projected form, second variation came within 10% of self-consistent runs for 56 of the 58 of those that had both."}, "notes": ["The anisotropy field is 2K/M, the magnetic hardness is √(K/μ₀M²), and the bound on the energy product is for a coercivity as large as that field.", "With so heavy an element, second variation can be a third off a self-consistent result.", "The anisotropy is for 0 K, and includes the dipolar energy. We haven't tested the orbital moments against measurements.", "An element's sites are numbered as they come in the structure.", "The remaining notes are on the crystal's structure and ground state.", "r²SCAN can give a metal moments that are too large, or that the real one lacks, and can choose the wrong order."], "values": {"anisotropy_constant_MJ_per_m3": 0.75, "anisotropy_energy_meV_per_magnetic_atom": 0.42, "easy_axis": "c", "direction_is_clear_of_the_k_point_error": true, "anisotropy_field_T": 4.0, "magnetic_hardness_parameter": 2.07, "bound_on_the_energy_product_kJ_per_m3": 44, "spin_magnetisation_T": 0.47, "orbital_moments_μB": {"spins along c": {"Co": 0.039, "Pt1": 0.073, "Pt2": 0.051, "Pt3": 0.056}, "spins along a": {"Co": 0.054, "Pt1": 0.081, "Pt2": 0.056, "Pt3": 0.053}}}, "structure": {"cell": {"a": 3.873, "b": 11.729, "c": 3.903}, "sites": [["Co", "2a", 0, 0, 0], ["Pt", "2c", 0.5, 0, 0.5], ["Pt", "4i", 0, 0.3399, 0], ["Pt", "4j", 0, 0.1651, 0.5]], "relaxed_in": "r²SCAN", "starting_structure": "a calculated one from the Alexandria database"}, "ground_state": {"method": "r²SCAN", "program": "dft", "energy_above_hull_meV_per_atom": 0, "magnetic_order": "ferromagnetic"}, "notes_on_the_results": {"notes": ["Spin–orbit coupling is added to the collinear state by second variation. In r²SCAN the spin moments within atomic spheres are Co 2.33, Pt1 0.33, Pt2 0.25, Pt3 0.27 μB. The magnetic atoms are taken to be those of Co.", "The easiest direction is c. Spins along a cost 0.42 meV per magnetic atom more, and along b, the hardest, 0.43. The barrier between the first two is K = 0.75 MJ/m³, to within about 0.19 from the k-points and how they are summed.", "In meV per magnetic atom, the energy along a less that along c is made of +0.368 from spin–orbit coupling in second variation with smearing, +0.049 from removing the smearing and −0.001 from the dipolar fields between the atoms (without a sample's shape). Half the change in each element's spin–orbit energy is Co −0.259, Pt +0.407. That splits what two elements cause together equally between them, and would add up to the first part if second order were exact. Here the shares add up to +0.147, which is far from it, so they are at best a rough guide to which element causes the anisotropy.", "Orbital moments are means over a site's atoms, projected on orthogonalised (Löwdin) atomic orbitals, in second variation, and positive where parallel to the atom's spin.", "The dipolar part is summed over the spin density of the run without spin–orbit coupling. It leaves out each atom's field on itself, taking an atom to be all the points that lie nearest to it.", "In its projected form, r²SCAN sees the spin density only along the direction that is being tested, so a tilt of the spins away from that direction has no exchange field.", "By the DFT code's own check, second variation's spin–orbit part may be off even in sign, through terms of higher order in the coupling or too coarse a k-mesh.", "The finest k-mesh has 15,552 points. The directions' energies are summed on it by tetrahedra, which have no smearing but converge more slowly with the k-mesh. The density, the spin and orbital moments and the elements' shares have a Gaussian smearing of 0.1 eV. The PAW data and the cutoff, of 627 eV, are the defaults of the DFT code."]}, "run_times": {"this_property": ["r²SCAN single point (6 atoms, 576 k-points, spin-polarised): 82 s on 4 vCPUs (Intel Xeon).", "NumPy and SciPy, dipolar sum over the spin density: 15 s on 4 vCPUs (Intel Xeon).", "r²SCAN single point with force-theorem magnetic anisotropy, continued from the converged state, 2 runs (6 atoms, 576 k-points, spin-polarised): 11 min (4,608-point k-mesh for the non-self-consistent bands) and 23 min (15,552-point k-mesh for the non-self-consistent bands) on 4 vCPUs (Intel Xeon).", "Together these used 2.4 vCPU-hours."]}}